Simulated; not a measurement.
{"formula": "RhSi64", "space_group": "P-43m", "property": "orbital make-up of the electronic states", "method": {"name": "r²SCAN, with Löwdin's projections of the states", "program": "our DFT code", "known_error": "In our tests on 61 crystals, our DFT code and VASP agreed within 0.05 eV on a centre and 1 point on a share nine times in ten, but another choice of orbitals often changes a share by 10 to 60% of itself, and typically moves a centre by 0.1 eV, or by 0.3 for an early metal's d and 0.7 for a metal's p."}, "notes": ["Our DFT code projects the states on free atoms' orbitals, made orthogonal by Löwdin's method, and our own script averages over energy, so counts and shares are approximate.", "A shell's centre is the mean energy of the middle 80% of its filled states, over all its element's atoms, and its marks are the means around their 10% and 90% points. Its count includes its share of the bonds, so a formally empty shell has one too.", "Energies are from the Fermi level, and states are counted down to −12 eV, or −17 for Si 3p. A shell may have gaps between its marks, so its centre is a mean and needn't be a level. Weight in a distant band can pull a mark far out, and the centre too.", "Densities of states are of both spins, and are converged to about 5%, except beside narrow peaks and in dips. Those at the Fermi level are averaged over about 0.1 eV, so beside a steep edge they take in its tail.", "The rest of the states lies in shells that aren't named, such as most elements' outer s, or in no orbital, as between the atoms. Most metals' empty p shells aren't projected on, so their neighbours' counts and shares take in part of that weight."], "caution": "The crystal's structure or ground state is in some doubt; see the notes after the results.", "structure": {"cell": {"a": 10.897}, "sites": [["Rh", "1a", 0, 0, 0], ["Si", "4e", 0.1297, 0.1297, 0.1297], ["Si", "4e", 0.2527, 0.2527, 0.2527], ["Si", "4e", 0.6249, 0.6249, 0.6249], ["Si", "4e", 0.7497, 0.7497, 0.7497], ["Si", "6f", 0.2496, 0, 0], ["Si", "6g", 0.2501, 0.5, 0.5], ["Si", "12h", 0.2496, 0.5, 0], ["Si", "12i", 0.125, 0.125, 0.6257], ["Si", "12i", 0.3757, 0.3757, 0.1247]], "relaxed_in": "r²SCAN", "starting_structure": "a calculated one from the Open Quantum Materials Database"}, "values": {"filled_shells": {"Rh 4d": {"electrons_per_atom": 8.6, "centre_eV": -2.89, "lower_mark_eV": -6.2, "upper_mark_eV": -0.5}, "Si 3p": {"electrons_per_atom": 2.8, "centre_eV": -3.88, "lower_mark_eV": -8.7, "upper_mark_eV": -1.4}}, "states_at_the_fermi_level_per_eV_per_atom": 0.11, "mean_states_per_eV_per_atom_in_ranges_from_the_fermi_level": {"−1.5 to 0 eV": 0.23, "−0.3 to 0 eV": 0.13, "0 to 0.3 eV": 0.05, "0 to 1.5 eV": 0.11}, "shares_at_the_fermi_level_percent": {"Si 3p": 62, "Rh 4d": 29, "the rest": 9}, "states_at_the_fermi_level_per_eV_per_atom_of_its_element": {"Rh 4d": 2.16, "Si 3p": 0.072}}, "ground_state": {"method": "r²SCAN", "program": "our DFT code", "energy_above_hull_meV_per_atom": 42, "magnetic_order": "antiferromagnetic", "kind_of_order_is_decided_in_this_method": false}, "notes_on_the_results": {"notes": ["Within 1.5 eV of the Fermi level the density of states, per eV and atom and averaged over about 0.1 eV, is highest (0.44) at the lower end of that range. Unaveraged, it is under 0.002, as in a gap or a very light band, from about +0.16 to +0.61 eV.", "The remaining notes are on the crystal's structure and ground state.", "The magnetic order is undecided, since the lowest states are too close to rank with confidence. DFT often gives a metal weak moments that the real one lacks, so this one's may not be real.", "The ground state's Fermi level lies about 0.2 eV below a gap of about 0.4 eV, with 2 holes between them for every 130 atoms.", "The ground state leaves out spin–orbit coupling, which is strong on Rh, and can change or remove the moments, and with them the order and any gap."]}, "run_times": {"this_property": ["Our DFT code, r²SCAN single point with density of states (130 atoms, 3×3×3 k-mesh, 6×6×6 k-mesh for the density of states, spin-polarised): 19 min on 16 vCPUs (Intel Xeon)."]}}